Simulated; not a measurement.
{"formula": "CH3CsN2O", "space_group": "P2_12_12_1", "property": "lattice thermal conductivity", "of": {"temperature_K": 600}, "method": {"name": "the phonons' Boltzmann equation with three-phonon, four-phonon and isotope scattering, and wave-like tunnelling between branches, on forces from r²SCAN+rVV10", "program": "The DFT code, phono3py 4.13 and FourPhonon 1.3, with our own scripts for the force constants", "known_error": "In our tests near 300 K, some in PBEsol, crystals that were too anharmonic for this method or had imaginary modes came out at 0.3 to 4 times the measured value."}, "notes": ["The crystal is taken as perfectly ordered, and any mixing of its elements on one kind of site, as in a solid solution, would usually lower the conductivity, and greatly if their masses differ widely.", "Wavevectors q are in the reciprocal axes of the conventional cell.", "The remaining notes are on the crystal's structure and ground state.", "The gap in r²SCAN+rVV10 is typically 20 to 30% too narrow, by our tests."], "caution": "Some of these results are doubtful; see the notes after them.", "structure": {"cell": {"a": 6.37, "b": 7.179, "c": 8.81}, "sites": [["Cs", "4a", 0.1526, 0.0761, 0.1279], ["C", "4a", 0.1911, 0.5842, 0.0489], ["O", "4a", 0.0406, 0.4682, 0.0627], ["N", "4a", 0.1762, 0.393, 0.6719], ["N", "4a", 0.2179, 0.6859, 0.9238], ["H", "4a", 0.0402, 0.3198, 0.6544], ["H", "4a", 0.1555, 0.229, 0.439], ["H", "4a", 0.181, 0.4929, 0.7549]], "relaxed_in": "r²SCAN+rVV10", "starting_structure": "a calculated one from the Materials Project"}, "values": {"conductivity_W_per_m_K": null}, "ground_state": {"method": "r²SCAN+rVV10", "program": "dft", "energy_above_hull_meV_per_atom": 4, "magnetic_order": "none"}, "notes_on_the_results": {"notes": ["The conductivity isn't settled, since at 600 K the calculated widths of its phonons are on average 42.9% of their frequencies, counting none as over 100%, and we trust this perturbation theory only up to 8%. Without four-phonon scattering, whose calculated rates are unsure once they are so high, the mean width would be 9.2%. The fitted force constants give no imaginary phonon.", "The solution itself came to 1.60 W/(m K), as a mean over directions. That and the figures below may be far off, and count as no values. In our tests, crystals that were too anharmonic mostly came out at 0.4 to 0.9 times their measured conductivities, but CuI at 4 times. The force constants were fitted to the forces in 70 randomly displaced supercells, with Born charges found by perturbation theory with r²SCAN.", "By direction, the solution came to 1.91 W/(m K) along a, 1.61 along b and 1.27 along c.", "The heat capacity is 2.24 MJ/(m³ K). In displacements as large as classical thermal motion's, the cubic forces are 22% of the harmonic ones. The strongest bonds set that figure, which says little of a loosely held atom. Over all the modes, most of which carry little heat, the phonons' widths are on average 42.9% of their frequencies, and would be 9.2% without four-phonon scattering. Four-phonon collisions make 46% of the scattering of those that carry the heat.", "Half of the heat is carried by phonons below 24 cm⁻¹, and nine tenths below 69, in a spectrum that reaches 3438 and whose widest gap runs from 1658 to 3209. Half is carried by free paths of over 3.8 nm, in modes that hold 0.40% of the heat capacity. Half is carried by phonons that are faster than 1.6 km/s, and half by those that live longer than 2.2 ps. These medians follow whichever modes still carry the heat, so more scattering can raise them.", "By frequency, in steps of 20 cm⁻¹ from zero, the shares of the heat are 36, 45, 7, 4, 0, 0, 1 and 1%, with 5% above 160. By branch, counted from the lowest at each wavevector, the first 6 carry 32, 29, 17, 6, 1 and 1%, and the other 90 together 14%.", "These are the 8 modes with the largest shares of the heat on this mesh of 175 wavevectors, each with its number of equivalent wavevectors, its frequency, speed and lifetime, and their joint share: branch 3 at q = (1/7, 0, 0), ×2, 24 cm⁻¹, 2.9 km/s, 5.8 ps, 8.1%; branch 1 at q = (0, 0, 1/5), ×2, 14 cm⁻¹, 2.0 km/s, 6.4 ps, 4.3%; branch 2 at q = (0, 1/5, 0), ×2, 20 cm⁻¹, 1.7 km/s, 6.5 ps, 4.0%; branch 3 at q = (0, 0, 1/5), ×2, 20 cm⁻¹, 2.5 km/s, 3.5 ps, 3.6%; branch 2 at q = (1/7, 0, 0), ×2, 14 cm⁻¹, 1.8 km/s, 6.2 ps, 3.4%; branch 2 at q = (1/7, 0, 1/5), ×4, 19 cm⁻¹, 1.6 km/s, 3.9 ps, 3.2%; branch 3 at q = (1/7, 0, 1/5), ×4, 34 cm⁻¹, 2.5 km/s, 1.6 ps, 3.0%; branch 2 at q = (0, 0, 1/5), ×2, 16 cm⁻¹, 1.8 km/s, 5.3 ps, 2.9%. The modes nearest Γ also stand for the longer waves that the mesh misses, so their shares, and those of the lowest frequencies, depend on the mesh. The four-phonon rates are sampled at random, so the lifetime and share of a mode that is scattered mostly that way can be far off.", "It would be 9% higher without four-phonon scattering, the same with one isotope of each element, and the same by relaxation times. Tunnelling between modes gives 93% of it, or 1.5 W/(m K), which is left out of the shares of the heat above. In grains of 100 nm, whose walls scatter every phonon, it is 1.59 W/(m K), or 99% as much. That includes 1.5 W/(m K) of tunnelling, which was calculated again with the walls' scattering added to the modes' widths. Of the heat in those grains, tunnelling aside, half is carried below 25 cm⁻¹ and nine tenths below 70, and the lowest three branches carry 77%. With tunnelling, the conductivity within such a grain is 1.90 W/(m K) along a, 1.61 along b and 1.26 along c. Tunnelling isn't calculated again for the mean values without four-phonon scattering and with one isotope of each element, but is held at 1.5 W/(m K).", "By the fitted force constants, the lowest optical mode at Γ is 39 cm⁻¹, with 90% of its kinetic energy on Cs; and the lowest mode of the waves that double the cell, at q = (0, 0, 1/2), is 32 cm⁻¹, moving the atoms mostly along b, with 79% of its kinetic energy on Cs. Under 40 cm⁻¹ the fit can be off by tens of cm⁻¹, and can hide a weak instability. A mode can be low because its atoms are heavy, so these shares needn't show which atom is held most loosely.", "At 600 K its phonons are strongly damped. Heat then also shifts their frequencies, which is left out, and can change the value by a third or more. The widths and the four-phonon share may be too high, and the conductivity too low, since the crystal has stiff bonds, with phonons up to 3438 cm⁻¹, and where such bonds swing, as in a molecular ion, this method can overstate four-phonon scattering. Hydrogen's zero-point motion is large, and its effect on the force constants is left out. In our test, r²SCAN gave LiH 1.5 times its measured conductivity, and NaH 3 times a pressed pellet's.", "A separate calculation of its harmonic spectrum, by frozen waves, found no imaginary mode at its own wavevectors."]}, "run_times": {"this_property": ["Drawing of randomly displaced supercells: 4 s on 4 vCPUs (AMD EPYC).", "r²SCAN+rVV10 single point, 74 runs: from 6 s (96 atoms, 4 k-points) to 24 s (160 atoms, 6 k-points) on 16 vCPUs (AMD EPYC), summing to 16 min.", "r²SCAN DFPT permittivity and Born charges with their ground state (32 atoms, 24 k-points, further k-points of its own for the field's response): 17 s on 16 vCPUs (AMD EPYC).", "phono3py and FourPhonon, phonon Boltzmann transport with three-phonon scattering and randomly sampled four-phonon processes, after a fit of force constants to given forces (32 atoms, 175 three-phonon q-points): 11 min on 16 vCPUs (AMD EPYC).", "Together these used 7.4 vCPU-hours."]}}